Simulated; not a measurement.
{"formula": "Ca", "space_group": "Fm-3m", "property": "the bulk modulus, at the volume where the RPA's energy is least", "method": {"name": "the RPA on the bulk modulus, starting from the crystal as relaxed in r²SCAN", "program": "our DFT code", "by_quantity": ["bulk modulus: RPA"], "in_general": "Exact exchange plus correlation in the random-phase approximation (RPA), on r²SCAN's orbitals, at five volumes, without vibrations. The ground state's own method gives the curve's shape. Against measurements listed by Goldzak et al. (2022) and Levämäki et al. (2014), it missed on average by 2% for seven simple insulators, 4% for ten nonmagnetic transition metals and 7% for five soft metals. r²SCAN missed by 3, 8 and 6%. VASP gives the exchange and correlation energies, or our DFT code for a soft metal, and in a check the other repeats them. Our own scripts choose the cells, combine and extrapolate the runs, and fit the curve.", "caveats": ["The error is judged from the energies' scatter and their changes with the settings, and from the error of the volume, on which a modulus depends steeply. It leaves out the RPA's own error."]}, "notes": ["Our DFT code calculated the energy by the RPA, with exact exchange, on r²SCAN's orbitals, at 35.33, 39.04, 43.15, 47.69 and 52.70 Å³ per atom.", "The error is judged from the energies' scatter and their changes with the settings, and from the error of the volume, on which a modulus depends steeply. It leaves out the RPA's own error. The calculations went as far as 512 k-points."], "structure": {"cell": {"a": 5.568}, "sites": [["Ca", "4a", 0, 0, 0]], "relaxed_in": "r²SCAN", "starting_structure": "a measured one from the Crystallography Open Database"}, "values": {"bulk_modulus_by_the_RPA_in_GPa": 19}, "notes_on_the_results": {"notes": ["Bulk modulus by the RPA: 19 ± 1 GPa, at zero pressure and without vibrations. That is at 42.32 Å³ per atom, where its energy is least.", "From the same cells r²SCAN gives 18 GPa, at its own 43.15 Å³ per atom, and 19 at the RPA's volume. The two methods' own moduli differ by no more than the error, so this doesn't settle which is the larger.", "At those volumes the RPA's energy lies 87, 15, 0, 33 and 110 meV per atom above the lowest of them, and r²SCAN's figures are 104, 25, 0, 23 and 88.", "r²SCAN's curve is scaled and tilted to fit the RPA's energies, which scatter about it by 0.4 meV per atom. The symmetry is kept, so nothing here tests whether the crystal is stable."], "on_the_method": {"uncertainty_of_the_calculation": {"bulk modulus": "0.9 GPa"}}}, "run_times": {"this_calculation": ["Our DFT code, r²SCAN relaxation in a fixed cell, 5 runs (1 atom, 17×17×17 k-mesh, 1 step): 2 to 3 s each on 4 vCPUs (Intel Xeon), summing to 14 s.", "Our DFT code, RPA@r²SCAN total energy at reduced cutoffs with its ground state, 10 runs (1 atom, 200 eV response cutoff): from 62 s (6×6×6 k-mesh, 80 empty bands) to 32 min (8×8×8 k-mesh, 108 empty bands) on 16 vCPUs, summing to 89 min.", "Our DFT code, r²SCAN single point, 5 runs (1 atom, 800 eV cutoff): from 3 s (20×20×20 k-mesh) to 5 s (23×23×23 k-mesh) on 4 vCPUs (Intel Xeon), summing to 20 s.", "Our DFT code, RPA@r²SCAN total energy with its ground state, 5 runs (1 atom, 6×6×6 k-mesh, 400 eV response cutoff): from 3.6 min (306 empty bands) to 8.0 min (251 empty bands) on 16 vCPUs, summing to 29 min.", "Together these used 31 vCPU-hours."]}}